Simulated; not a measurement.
{"formula": "Rh2MnSi", "space_group": "P4/mmm", "property": "plasma frequency and Fermi velocity", "method": {"name": "r²SCAN", "program": "The DFT code and BoltzTraP2 26.3.1", "known_error": "In our tests on 28 metals, its plasma frequencies missed the measured ones by 13% in the median and were mostly too high, most of all in the magnets Fe and FeSn, at 1.7 and 2.6 times the measured."}, "notes": ["BoltzTraP2 interpolated the bands from 336 irreducible k-points. The sums over the Fermi surface are at 300 K, without spin–orbit coupling. The plasma frequency is Drude's, unscreened. All electrons are taken to have one mean free path λ, which isn't calculated. Correlations that make electrons heavier are left out.", "These are the figures of the magnetic order that is given, and can change much with that order.", "The remaining notes are on the crystal's structure and ground state.", "r²SCAN can give a metal moments that are too large, or that the real one lacks, and can choose the wrong order."], "structure": {"cell": {"a": 4.157, "c": 3.067}, "sites": [["Rh", "2e", 0, 0.5, 0.5], ["Mn", "1a", 0, 0, 0], ["Si", "1c", 0.5, 0.5, 0]], "relaxed_in": "r²SCAN", "starting_structure": "a calculated one from the Open Quantum Materials Database"}, "values": {"plasma_frequency_eV": 3.31, "rms_fermi_velocity_1e5_m_per_s": 4.11, "resistivity_times_mean_free_path_1e-16_ohm_m2": 20.8, "lowest_plasma_frequency_eV": 2.8, "highest_plasma_frequency_eV": 4.14, "resistivity_times_mean_free_path_along_best_axis_1e-16_ohm_m2": 13.2, "resistivity_times_mean_free_path_along_worst_axis_1e-16_ohm_m2": 29.0, "spin_polarisation_of_current_percent": 81}, "ground_state": {"method": "r²SCAN", "program": "dft", "energy_above_hull_meV_per_atom": 78, "magnetic_order": "ferromagnetic"}, "notes_on_the_results": {"notes": ["The plasma frequency is 2.80 eV in the ab plane and 4.14 along c, with a root mean square of 3.31.", "The resistivity times λ is 29.0 × 10⁻¹⁶ Ω m² in the ab plane and 13.2 along c, with a harmonic mean of 20.8.", "The mean plasma frequency is 3.15 eV for the majority spin and 1.02 eV for the minority spin, which add in squares. In these sums the two spins have 0.24 and 0.09 states per eV and atom, with root-mean-square velocities of 4.56 and 2.44 × 10⁵ m/s. With one relaxation time, the current's spin polarisation is 81%, in favour of the majority spin.", "The remaining notes are on the crystal's structure and ground state.", "The crystal lies 78 meV per atom above another structure of this formula, one from the Materials Project in space group Fm-3m."]}, "run_times": {"this_property": ["r²SCAN single point with band energies (4 atoms, 3,840 k-points, bands at 140 k-points, spin-polarised): 31 s on 4 vCPUs (Intel Xeon).", "r²SCAN single point with band energies, 2 runs (4 atoms, 3,840 k-points, spin-polarised): 13 s (bands at 336 k-points) and 15 s (bands at 320 k-points) on 16 vCPUs (Intel Xeon).", "BoltzTraP2, band interpolation and Boltzmann transport, 2 runs (4 atoms, 9 bands): 12 s (140 irreducible k-points) and 16 s (336 irreducible k-points) on 4 vCPUs (AMD EPYC).", "Together these used 11 vCPU-minutes."]}}